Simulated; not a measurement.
{"material": "F-43m AlSb(110) on R-3c InF₃(10-14)", "family": "junctions of semiconductors and insulators", "design": {"substrate": "InF3", "film": "AlSb", "fit": 1}, "method": "One abrupt interface between two stoichiometric slabs in vacuum, at 0 K, with the film strained to the substrate. Indices are on the axes of each space group's standard setting. Each crystal was relaxed beforehand in r²SCAN+rVV10 in VASP. The learned potential PET-MAD ranked its faces and endings, and with D3 chose the arrangement, and but for magnetic metals and some other magnets set the film's thinning and inner displacements and each slab's far face, which DFT holds as they are. r²SCAN+rVV10 in our DFT code (PAW, 480 eV, dipole correction) relaxed up to 6 Å on each side of the interface, and the same atoms of each slab alone, for up to three pairs of endings. The values are those of the pair with the highest work of separation less the cost of its two cuts, which is the potential's less what the bare slabs gain in DFT. That pair's bare substrate is then looked up in a table, made once beforehand, of the slabs that this library's calculations relaxed for the same cut of that face. The lowest in the same cell and on the same k-mesh is taken, unless one on another mesh, or in a smaller cell that tiles this one, is clearly lower. Any with more paired anions is passed over. The table's slab is run as it stands, in this cell and on this k-mesh, and here it's 0.10 J/m² lower than the search's own. So the work of separation, the substrate's bare levels and the dipole are that slab's. The bare film is the search's own, and may not be its lowest. The field that carries the joined cell's band edges to the interface is still fitted with the search's own slab. Band edges are those of the unstrained bulk crystals in HSE06, plus any spin–orbit shift, lined up by the atoms' potentials in each slab's middle, and followed to the interface along any field there. The spin–orbit shifts of InF₃ and AlSb are from r²SCAN in VASP.", "check_against_measurements": {"summary": "The valence offsets were compared with published measurements on 103 pairs, whatever face was measured, and the conduction offsets on 40, many of them derived from measured gaps. They were 0.91 and 0.93 eV off (root mean square). Half of the valence offsets were within 0.38 eV, but 19 missed by over 1 eV, and the worst by 3.9 eV. Sorted afterwards, those with a face that is said to be made neutral by a partly filled plane, or with a warning of a field, did no better than predicting no change, and those with a gap of over 6 eV were about 1.2 eV off. The work and the dipole are unchecked. About a fifth of the library was added after this comparison: most of its magnets, ordered alloys and semimetals, every crystal of over 24 atoms, and those with Pr, Nd or a noble gas.", "properties": {"valence offset": {"bar": "missed, with a mean error in a change of 0.92 eV, against a bar of 0.35 and 1.76 for predicting no change", "least_change_taken_as_resolved": "0.95 eV"}, "conduction offset": {"bar": "missed, with a mean error in a change of 0.70 eV, against a bar of 0.35 and 1.42 for predicting no change", "least_change_taken_as_resolved": "0.95 eV"}}}, "known_limit": "Our DFT code often warns that a k-mesh, which is shifted off Γ, lacks the crystal's symmetry. For 107 bulk crystals with that warning, the HSE06 gaps were within 0.1 eV of VASP's. Its effect on the slabs is untested.", "warnings": ["Nothing tests how far the two crystals would react in time, or whether this interface could be grown. Other faces, endings or oxygen contents can give very different values."], "caution": "Some of these results are doubtful; see the notes after them.", "substrate": {"formula": "InF3", "space_group": "R-3c", "lattice_lengths_A": [5.083, 5.083, 14.821], "face": "(10-14)", "cells_in_the_ending": 1, "outer_planes_before_relaxing": "F₂, In₂F₂ at 1.0 Å, F₂ at 1.9 Å, F₂ at 2.8 Å", "on_the_relaxed_bare_face": "each element's outermost atom lies at a depth of 0.0 Å for F and 1.6 Å for In", "hse06_gap_eV": 6.44, "r2scan_rvv10_gap_without_spin_orbit_coupling_eV": 5.04, "spin_orbit_coupling_included": true, "bare_ionisation_energy_eV": 11.2, "bare_electron_affinity_eV": 4.77}, "film": {"formula": "AlSb", "space_group": "F-43m", "lattice_lengths_A": [6.165, 6.165, 6.165], "face": "(110)", "cells_in_the_ending": 1, "outer_planes_before_relaxing": "AlSb, AlSb at 2.2 Å", "on_the_relaxed_bare_face": "each element's outermost atom lies at a depth of 0.0 Å for Sb and 0.8 Å for Al", "note": "The lattice lengths are the unstrained crystal's, and the bare levels the strained film's.", "hse06_gap_eV": 1.55, "r2scan_rvv10_gap_without_spin_orbit_coupling_eV": 1.45, "spin_orbit_coupling_included": true, "bare_ionisation_energy_eV": 4.98, "bare_electron_affinity_eV": 3.42}, "fit": "3 cells of AlSb(110) on 2 of InF₃(10-14), with [1-1-2] along [20-2-1], in 78.0 Å² and 178 atoms; the film is strained by +1.6% and −4.8% in the plane and +1.0% along its normal", "values": {"valence_offset_eV": 5.85, "conduction_offset_eV": 0.96, "work_of_separation_J_per_m2": 1.56, "shortest_distance_across_A": 1.73, "interface_dipole_eV": -0.38, "alignment": "staggered (type II), with the lower conduction edge in InF₃ and the higher valence edge in AlSb"}, "standard_errors": {}, "definitions": {"valence_offset_eV": "The film's valence edge less the substrate's.", "conduction_offset_eV": "The film's conduction edge less the substrate's.", "work_of_separation_J_per_m2": "The energy to part the interface into two relaxed slabs, with the film still strained.", "shortest_distance_across_A": "The shortest distance between an atom of the substrate and one of the film.", "interface_dipole_eV": "How far joining raises the film's levels against the substrate's, from where a common vacuum level puts them."}, "search": ["the learned potential PET-MAD, with D3's dispersion, relaxed 32 placings, and has a work of separation of 1.70 J/m² for this one, against its own bare slabs", "InF₃ ends, before relaxing and in one cell of its face, in F₂, In₂F₂ at 1.0 Å, F₂ at 1.9 Å, F₂ at 2.8 Å", "AlSb ends, before relaxing and in one cell of its face, in AlSb, AlSb at 2.2 Å"], "other_endings": [], "bonding": "shortest distance across 1.73 Å (Al–F, the film's atom first); contacts within 1.17 times their covalent radii and 0.7 Å of both atoms' shortest: Al–F 6.4 per nm² at 1.73–1.92 Å, Sb–In 3.8 per nm² at 2.77–2.81 Å", "structure": {"cell_A": [[0.0, 7.672, 0.0], [-10.165, 0.0, 0.0], [0.0, 0.0, 57.6]], "symbols": "F F In In F F F F F F In In F F F F F F In In F F F F F F In In F F F F F F In In F F F F F F In In F F F F F F In In F F F F F F In In F F F F F F In In F F F F F F In In F F F F F F In In F F F F F F In In F F F F F F In In F F F F F F In In F F F F Al Sb Al Sb Al Sb Al Sb Al Sb Al Sb Al Sb Al Sb Al Sb Al Sb Al Sb Al Sb Al Sb Al Sb Al Sb Al Sb Al Sb Al Sb Al Sb Al Sb Al Sb Al Sb Al Sb Al Sb Al Sb Al Sb Al Sb Al Sb Al Sb Al Sb Al Sb Al Sb Al Sb", "substrate_atoms": 112, "positions_from_the_learned_potential_A": [[-3.97, 3.41, 7.19], [-1.13, 7.29, 7.23], [-5.15, 6.64, 8.7], [-5.02, 2.79, 8.69], [-4.26, 0.86, 8.82], [-0.81, 4.7, 8.8], [-1.64, 2.08, 9.61], [-3.43, 5.92, 9.61], [-0.92, 6.97, 10.56], [-4.15, 3.14, 10.55], [-2.52, 2.33, 11.52], [-2.57, 6.17, 11.52], [-1.75, 4.26, 11.53], [-3.33, 0.43, 11.54], [-4.25, 5.42, 12.46], [-0.84, 1.59, 12.46], [-3.41, 2.64, 13.38], [-1.67, 6.48, 13.38], [-5.08, 5.71, 14.34], [-5.08, 1.87, 14.34], [-4.28, 7.63, 14.34], [-0.81, 3.79, 14.34], [-1.67, 1.11, 15.31], [-3.41, 4.94, 15.31], [-0.87, 6.01, 16.21], [-4.21, 2.17, 16.21], [-2.54, 1.4, 17.18], [-2.54, 5.24, 17.18], [-1.74, 3.32, 17.18], [-3.35, 7.16, 17.18], [-4.21, 4.47, 18.15], [-0.87, 0.64, 18.15], [-3.41, 1.7, 19.04], [-1.67, 5.54, 19.04], [-5.08, 4.77, 20.01], [-5.08, 0.94, 20.01], [-4.28, 6.69, 20.01], [-0.81, 2.85, 20.01], [-1.67, 0.17, 20.98], [-3.41, 4.0, 20.98], [-0.69, 5.06, 21.96], [-4.27, 1.15, 21.93], [-2.52, 0.48, 22.85], [-2.41, 4.28, 22.77], [-1.6, 2.36, 22.65], [-3.23, 6.19, 22.71], [-3.77, 2.99, 23.73], [-0.87, 7.59, 24.07], [-3.54, 0.44, 24.71], [-1.82, 4.99, 24.64], [-5.45, 3.25, 24.8], [-5.16, 7.1, 25.57], [-4.49, 5.1, 25.12], [-1.14, 2.41, 25.29], [-1.87, 0.41, 27.04], [-5.17, 3.18, 26.91], [-9.05, 3.41, 7.19], [-6.21, 7.29, 7.23], [-0.06, 6.64, 8.7], [-10.1, 2.79, 8.69], [-9.34, 0.86, 8.82], [-5.89, 4.7, 8.8], [-6.72, 2.08, 9.61], [-8.52, 5.92, 9.61], [-6.01, 6.97, 10.56], [-9.23, 3.14, 10.55], [-7.6, 2.33, 11.52], [-7.65, 6.17, 11.52], [-6.83, 4.26, 11.53], [-8.42, 0.43, 11.54], [-9.33, 5.42, 12.46], [-5.92, 1.59, 12.46], [-8.49, 2.64, 13.38], [-6.76, 6.48, 13.38], [-10.17, 5.71, 14.34], [-10.17, 1.87, 14.34], [-9.36, 7.63, 14.34], [-5.89, 3.79, 14.34], [-6.76, 1.11, 15.31], [-8.49, 4.94, 15.31], [-5.95, 6.01, 16.21], [-9.3, 2.17, 16.21], [-7.62, 1.4, 17.18], [-7.62, 5.24, 17.18], [-6.82, 3.32, 17.18], [-8.43, 7.16, 17.18], [-9.3, 4.47, 18.15], [-5.95, 0.64, 18.15], [-8.49, 1.7, 19.04], [-6.76, 5.54, 19.04], [-10.17, 4.77, 20.01], [-10.17, 0.94, 20.01], [-9.36, 6.69, 20.01], [-5.89, 2.85, 20.01], [-6.76, 0.17, 20.98], [-8.49, 4.0, 20.98], [-6.04, 4.95, 21.95], [-9.19, 1.37, 21.83], [-7.55, 0.58, 22.81], [-7.89, 4.5, 22.84], [-6.73, 2.6, 23.05], [-8.56, 6.44, 22.91], [-9.45, 4.09, 24.22], [-6.0, 7.17, 23.66], [-8.57, 1.34, 24.43], [-6.98, 4.57, 24.72], [-0.43, 4.27, 25.99], [-10.1, 0.77, 25.7], [-9.97, 6.35, 26.54], [-6.03, 1.41, 25.39], [-7.63, 6.82, 25.84], [-8.52, 4.48, 26.99], [-1.05, 1.67, 49.57], [-1.99, 3.97, 50.41], [-1.39, 5.09, 48.05], [-8.93, 5.09, 47.89], [-1.36, 1.29, 45.72], [-2.13, 3.85, 45.77], [-1.37, 5.1, 43.54], [-8.92, 5.1, 43.54], [-1.37, 1.26, 41.34], [-2.14, 3.82, 41.34], [-1.37, 5.1, 39.14], [-8.92, 5.1, 39.14], [-1.37, 1.26, 36.94], [-2.14, 3.82, 36.94], [-1.37, 5.1, 34.74], [-8.92, 5.1, 34.74], [-1.32, 1.26, 32.58], [-2.14, 3.79, 32.58], [-1.22, 5.08, 30.46], [-8.82, 5.25, 30.17], [-1.33, 1.16, 28.5], [-1.95, 3.75, 28.3], [-4.44, 4.23, 49.57], [-5.38, 6.53, 50.41], [-4.78, 7.64, 48.05], [-2.15, 7.65, 47.89], [-4.75, 3.85, 45.72], [-5.52, 6.41, 45.77], [-4.75, 7.65, 43.54], [-2.14, 7.65, 43.54], [-4.75, 3.82, 41.34], [-5.53, 6.37, 41.34], [-4.75, 7.65, 39.14], [-2.14, 7.65, 39.14], [-4.75, 3.82, 36.94], [-5.53, 6.37, 36.94], [-4.75, 7.65, 34.74], [-2.14, 7.65, 34.74], [-4.76, 3.84, 32.55], [-5.58, 6.38, 32.57], [-4.84, 0.03, 30.37], [-2.25, 7.53, 30.55], [-4.55, 4.02, 28.3], [-5.63, 6.39, 28.21], [-7.83, 6.78, 49.57], [-8.77, 1.42, 50.41], [-8.16, 2.53, 48.05], [-5.54, 2.54, 47.89], [-8.14, 6.4, 45.72], [-8.9, 1.29, 45.77], [-8.14, 2.54, 43.54], [-5.53, 2.54, 43.54], [-8.14, 6.38, 41.34], [-8.92, 1.26, 41.34], [-8.14, 2.54, 39.14], [-5.53, 2.54, 39.14], [-8.14, 6.38, 36.94], [-8.92, 1.26, 36.94], [-8.14, 2.54, 34.74], [-5.53, 2.54, 34.74], [-8.2, 6.37, 32.48], [-8.87, 1.3, 32.48], [-8.16, 2.69, 30.25], [-5.51, 2.59, 30.34], [-8.25, 6.19, 27.35], [-8.9, 1.06, 28.23]], "relaxed_positions_A": [[-3.97, 3.41, 7.19], [-1.13, 7.29, 7.23], [-5.15, 6.64, 8.7], [-5.02, 2.79, 8.69], [-4.26, 0.86, 8.82], [-0.81, 4.7, 8.8], [-1.64, 2.08, 9.61], [-3.43, 5.92, 9.61], [-0.92, 6.97, 10.56], [-4.15, 3.14, 10.55], [-2.52, 2.33, 11.52], [-2.57, 6.17, 11.52], [-1.75, 4.26, 11.53], [-3.33, 0.43, 11.54], [-4.25, 5.42, 12.46], [-0.84, 1.59, 12.46], [-3.41, 2.64, 13.38], [-1.67, 6.48, 13.38], [-5.08, 5.71, 14.34], [-5.08, 1.87, 14.34], [-4.28, 7.63, 14.34], [-0.81, 3.79, 14.34], [-1.67, 1.11, 15.31], [-3.41, 4.94, 15.31], [-0.87, 6.01, 16.21], [-4.21, 2.17, 16.21], [-2.54, 1.4, 17.18], [-2.54, 5.24, 17.18], [-1.74, 3.32, 17.18], [-3.35, 7.16, 17.18], [-4.21, 4.47, 18.15], [-0.87, 0.64, 18.15], [-3.41, 1.7, 19.04], [-1.67, 5.54, 19.04], [-5.08, 4.77, 20.01], [-5.08, 0.94, 20.01], [-4.28, 6.69, 20.01], [-0.81, 2.85, 20.01], [-1.67, 0.17, 20.98], [-3.41, 4.0, 20.98], [-0.71, 5.06, 21.92], [-4.25, 1.14, 21.89], [-2.52, 0.5, 22.88], [-2.42, 4.29, 22.81], [-1.62, 2.37, 22.56], [-3.21, 6.21, 22.66], [-3.8, 2.96, 23.67], [-0.86, 7.63, 24.03], [-3.57, 0.43, 24.68], [-1.79, 5.04, 24.63], [-5.43, 3.23, 24.83], [-5.18, 7.06, 25.59], [-4.47, 5.07, 25.03], [-1.21, 2.44, 25.19], [-1.9, 0.41, 27.01], [-5.17, 3.12, 26.92], [-9.05, 3.41, 7.19], [-6.21, 7.29, 7.23], [-0.06, 6.64, 8.7], [-10.1, 2.79, 8.69], [-9.34, 0.86, 8.82], [-5.89, 4.7, 8.8], [-6.72, 2.08, 9.61], [-8.52, 5.92, 9.61], [-6.01, 6.97, 10.56], [-9.23, 3.14, 10.55], [-7.6, 2.33, 11.52], [-7.65, 6.17, 11.52], [-6.83, 4.26, 11.53], [-8.42, 0.43, 11.54], [-9.33, 5.42, 12.46], [-5.92, 1.59, 12.46], [-8.49, 2.64, 13.38], [-6.76, 6.48, 13.38], [-10.17, 5.71, 14.34], [-10.17, 1.87, 14.34], [-9.36, 7.63, 14.34], [-5.89, 3.79, 14.34], [-6.76, 1.11, 15.31], [-8.49, 4.94, 15.31], [-5.95, 6.01, 16.21], [-9.3, 2.17, 16.21], [-7.62, 1.4, 17.18], [-7.62, 5.24, 17.18], [-6.82, 3.32, 17.18], [-8.43, 7.16, 17.18], [-9.3, 4.47, 18.15], [-5.95, 0.64, 18.15], [-8.49, 1.7, 19.04], [-6.76, 5.54, 19.04], [-10.17, 4.77, 20.01], [-10.17, 0.94, 20.01], [-9.36, 6.69, 20.01], [-5.89, 2.85, 20.01], [-6.76, 0.17, 20.98], [-8.49, 4.0, 20.98], [-6.07, 4.96, 21.88], [-9.14, 1.34, 21.77], [-7.52, 0.56, 22.86], [-7.9, 4.47, 22.87], [-6.71, 2.6, 23.0], [-8.54, 6.42, 22.84], [-9.46, 4.1, 24.2], [-5.98, 7.11, 23.63], [-8.61, 1.37, 24.38], [-6.96, 4.54, 24.72], [-0.44, 4.27, 26.02], [-10.14, 0.84, 25.7], [-9.99, 6.36, 26.47], [-6.07, 1.38, 25.3], [-7.63, 6.8, 25.8], [-8.53, 4.51, 26.96], [-1.06, 1.68, 49.57], [-2.0, 3.98, 50.41], [-1.39, 5.1, 48.05], [-8.93, 5.1, 47.89], [-1.37, 1.3, 45.72], [-2.13, 3.86, 45.77], [-1.37, 5.11, 43.55], [-8.92, 5.11, 43.55], [-1.37, 1.27, 41.34], [-2.15, 3.83, 41.34], [-1.37, 5.11, 39.14], [-8.92, 5.11, 39.14], [-1.37, 1.27, 36.94], [-2.15, 3.83, 36.94], [-1.37, 5.11, 34.74], [-8.92, 5.11, 34.74], [-1.33, 1.27, 32.59], [-2.14, 3.79, 32.58], [-1.22, 5.07, 30.46], [-8.82, 5.27, 30.15], [-1.35, 1.12, 28.49], [-1.97, 3.71, 28.31], [-4.44, 4.24, 49.57], [-5.38, 6.54, 50.41], [-4.78, 7.65, 48.05], [-2.16, 7.66, 47.89], [-4.76, 3.86, 45.72], [-5.52, 6.42, 45.77], [-4.76, 7.66, 43.55], [-2.15, 7.66, 43.55], [-4.76, 3.83, 41.34], [-5.54, 6.38, 41.34], [-4.76, 7.66, 39.14], [-2.15, 7.66, 39.14], [-4.76, 3.83, 36.94], [-5.54, 6.38, 36.94], [-4.76, 7.66, 34.74], [-2.15, 7.66, 34.74], [-4.76, 3.85, 32.56], [-5.59, 6.38, 32.56], [-4.83, 0.02, 30.39], [-2.24, 7.52, 30.55], [-4.57, 3.97, 28.32], [-5.67, 6.35, 28.23], [-7.83, 6.79, 49.57], [-8.77, 1.43, 50.41], [-8.17, 2.54, 48.05], [-5.54, 2.55, 47.89], [-8.14, 6.41, 45.72], [-8.91, 1.3, 45.77], [-8.15, 2.55, 43.55], [-5.54, 2.55, 43.55], [-8.15, 6.39, 41.34], [-8.92, 1.27, 41.34], [-8.15, 2.55, 39.14], [-5.54, 2.55, 39.14], [-8.15, 6.39, 36.94], [-8.92, 1.27, 36.94], [-8.15, 2.55, 34.74], [-5.54, 2.55, 34.74], [-8.2, 6.37, 32.49], [-8.88, 1.3, 32.47], [-8.16, 2.71, 30.27], [-5.52, 2.58, 30.36], [-8.28, 6.22, 27.33], [-8.9, 1.09, 28.21]], "largest_force_eV_per_A": 0.015}, "notes_on_the_results": {"warnings": ["The joined cell has rearranged, moving an atom of F in InF₃ by 1.8 Å, and another search could end elsewhere.", "Alone, the slab of InF₃ has rearranged, moving an atom of F by 2.0 Å. Its bare levels are that slab's, and the work is measured against it.", "The calculated cell of InF₃ differs in shape from its measured one by over 5%, so the fit and the strains may not be the real crystal's.", "The method joins the film to the table's slab again only where under 0.5 J/m² of work is left, so this joined cell is the search's own, and may not be the lowest. A lower one would have a higher work, and could have another line-up and dipole.", "The comparison with measurements had each search's own bare slabs and joined cell, so it doesn't test a work that is found this way."]}, "run_times": ["structure search with the learned potential PET-MAD and D3 (178 atoms): 412 s on 16 vCPUs (AMD EPYC).", "r²SCAN+rVV10 potentials and edges of a bulk crystal in our DFT code, 2 runs (2 to 8 atoms): 8 to 10 s each on 16 vCPUs (AMD EPYC).", "HSE06 band edges of a bulk crystal in our DFT code, 2 runs (2 to 8 atoms): 8 to 15 s each on 16 vCPUs (AMD EPYC, Intel Xeon).", "r²SCAN+rVV10 relaxation of a slab in our DFT code, 3 runs (66 to 178 atoms): 26 to 509 s each on 16 vCPUs (AMD EPYC, Intel Xeon).", "r²SCAN+rVV10 single point of a slab in our DFT code, 3 runs (66 to 178 atoms): 26 to 323 s each on 16 vCPUs (AMD EPYC, Intel Xeon).", "r²SCAN+rVV10 single point of the table's slab in our DFT code (112 atoms): 53 s on 16 vCPUs (AMD EPYC).", "HSE06 band edges of InF₃, at listed points and over the zone, in our DFT code (8 atoms): 15 s on 16 vCPUs (Intel Xeon).", "HSE06 band edges of AlSb, at listed points and over the zone, in our DFT code (2 atoms): 10 s on 16 vCPUs (AMD EPYC)."]}